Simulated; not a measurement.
{"material": "WRh₃ on AlSb(001)", "family": "metallic compounds on III–V and II–VI semiconductors", "design": {"semiconductor": "AlSb", "face": "(001)", "contact": "WRh3"}, "name": "WRh₃ on AlSb(001)", "semiconductor": "AlSb", "semiconductor_face": "(001)", "contact": "WRh3", "contact_structure": "relaxed from COD 1523678", "contact_space_group": "P6_3/mmc", "spin": "none, so any magnetic order is left out", "terminating_element": null, "segregated_element": null, "method": "Periodic cells of alternating semiconductor and contact, each with two interfaces and its own orientation of the contact, which takes the strain. The learned potential PET-MAD chose each cell's endings and arrangement. Our DFT code then relaxed all but the semiconductor's middle in r²SCAN (PAW, 480 eV). A barrier joins r²SCAN's Fermi level to the bulk's HSE06 band edges through the electrostatic potential in that middle, with spin–orbit coupling in the valence edge. It and the interface energy are means of the cell's two interfaces. The interface energy is against the bulk semiconductor and the strained contact, whose strain energy is the learned potential's, at the chemical potentials given, which are in the middle of any range that is left free, and against the pure element for any added atoms. That with no reservoir has each cell at the potentials that favour it least, of those that the two crystals allow. A relaxation has settled once its forces are under 0.12 eV/Å and the next step promises under 0.03 eV, or once they are under 0.35 eV/Å and two steps have gained under 0.03 eV.", "check_against_measurements": {"summary": "This method failed its comparison with measurements on such contacts. Against 47 published barriers of cleanly laid contacts on III–V crystals, nearly all pure metals and two on an antimony-covered face, it was 0.30 eV off (root mean square), and 0.19 eV too low on average. The difference between two contacts on one crystal was 0.22 eV off, which is worse than the 0.17 eV of predicting none, though the difference between two semiconductors under one metal did beat that. These compounds, the ordered alloys and interface energies are unchecked. So these values are this method's, and aren't known to be a real contact's.", "properties": {}}, "notes": ["every interface is clean and at 0 K; the search lets the outer 3 to 4 Å of each crystal mix, which for a reactive metal can take up most or all of the contact, as that may be only 11 Å thick", "the search is short and can miss the lowest arrangement, and the barriers have no image lowering or band bending", "the k-mesh is shifted to leave out the zone's centre, so states at a band's very edge aren't sampled; a negative barrier means that the Fermi level lies in the band, and its size is rough", "VASP supplied the band edges' small steps from the k-mesh to the true extrema, and the spin–orbit shift"], "caution": "Some of these results are doubtful; see the notes after them.", "electron_barrier_eV": 1.14, "hole_barrier_eV": 0.43, "hse06_band_gap_eV": 1.57, "interface_energy_J_per_m2": 0.16, "interface_energy_with_no_reservoir_J_per_m2": 0.45, "values_are": "means over the cells", "cells_without_a_result": 0, "barrier_standard_error_eV": 0.24, "barrier_standard_error_is": "from the difference between a cell's two interfaces", "chemical_potentials_against_the_elements_eV": {"Al": -0.27, "Sb": -0.27, "W": -0.56, "Rh": -0.19}, "cells": [{"contact_face": "(11-21)", "contact_strains_percent": [3.2, -4.7], "area_angstrom2": 95.5, "formula": "Al45Rh70Sb39W20", "electron_barrier_eV": 1.14, "hole_barrier_eV": 0.43, "interface_energy_J_per_m2": 0.16, "rough_electron_barriers_at_the_semiconductors_upper_and_lower_faces_from_the_field_in_its_middle_eV": [1.39, 0.9], "depth_of_the_deepest_atom_whose_bonding_differs_from_the_bulks_angstrom": 4.7, "k_mesh": [4, 4, 1], "largest_force_eV_per_angstrom": 0.097, "relaxation_settled": true, "thickest_mixed_layer_angstrom": 2.9, "contact_atoms": 90, "contact_atoms_over_3.6_angstrom_from_the_semiconductors": 45, "structure_from_the_learned_potential": {"lattice_angstrom": [[4.37, 8.74, 0.0], [-8.74, 4.37, 0.0], [-0.997, 3.906, 37.135]], "species": ["W", "W", "Rh", "Rh", "Rh", "Rh", "Rh", "Rh", "W", "W", "Rh", "Rh", "Rh", "Rh", "Rh", "Rh", "Al", "Al", "Al", "Al", "Al", "Rh", "Rh", "Rh", "Rh", "Sb", "Sb", "Sb", "Sb", "Rh", "Al", "Al", "Al", "Al", "Al", "Sb", "Sb", "Sb", "Sb", "Sb", "Al", "Al", "Al", "Al", "Al", "Sb", "Sb", "Sb", "Sb", "Sb", "Al", "Al", "Al", "Al", "Al", "Sb", "Sb", "Sb", "Sb", "Sb", "Al", "Al", "Al", "Al", "Al", "Sb", "Sb", "Sb", "Sb", "Sb", "Al", "Al", "Al", "Al", "Al", "Sb", "Sb", "Sb", "Sb", "Sb", "Al", "Al", "Al", "Al", "Al", "Sb", "Sb", "Sb", "Sb", "Sb", "Al", "Al", "Al", "Al", "Al", "Sb", "Rh", "Sb", "Sb", "Sb", "Sb", "Al", "Rh", "Rh", "Al", "Al", "Rh", "Rh", "W", "Al", "Rh", "Rh", "Rh", "Rh", "Rh", "W", "Rh", "Al", "Rh", "Rh", "W", "Rh", "Rh", "Rh", "Rh", "W", "Rh", "Rh", "Rh", "Rh", "W", "W", "Rh", "Rh", "Rh", "Rh", "Rh", "Rh", "W", "W", "Rh", "Rh", "Rh", "Rh", "Rh", "Rh", "W", "W", "Rh", "Rh", "Rh", "Rh", "Rh", "Rh", "W", "W", "Rh", "Rh", "Rh", "Rh", "Rh", "Rh", "W", "W", "Rh", "Rh", "Rh", "Rh", "Rh", "Rh", "W", "W", "Rh", "Rh"], "cartesian_positions_angstrom": [[-5.529, 2.849, -13.522], [1.047, 4.975, -13.499], [-1.112, 0.674, -13.539], [-3.308, 7.238, -13.502], [-2.984, 2.525, -13.468], [-7.213, 4.741, -13.473], [-0.687, 6.898, -13.457], [-5.194, 9.067, -13.44], [0.996, 8.82, -12.436], [-5.584, 6.623, -12.414], [-3.417, 10.977, -12.364], [0.607, 2.588, -12.344], [-1.236, 4.48, -12.24], [-3.983, 4.73, -12.178], [-1.516, 9.08, -12.154], [2.602, 6.887, -12.18], [-8.694, 4.356, -11.418], [-2.347, 6.622, -11.301], [-4.059, 8.771, -11.275], [0.374, 6.251, -11.152], [-4.254, 2.426, -11.134], [-1.803, 1.831, -11.144], [2.142, 4.503, -10.662], [-6.316, 3.898, -10.404], [-4.609, 6.59, -10.014], [-7.268, 6.439, -9.976], [-2.026, 10.001, -9.738], [-2.129, 4.027, -9.752], [2.06, 8.386, -9.755], [-4.537, 11.059, -9.727], [0.462, 4.494, -8.731], [-5.03, 8.746, -8.716], [-4.664, 4.344, -8.668], [-7.968, 4.205, -8.445], [-0.097, 8.798, -8.142], [-4.338, 2.343, -6.846], [-4.39, 6.585, -7.058], [-4.401, 10.785, -6.94], [0.036, 2.161, -7.001], [-0.022, 6.465, -6.924], [2.185, 6.555, -5.408], [-2.185, 2.185, -5.408], [-2.185, 6.555, -5.408], [-2.185, 10.925, -5.408], [-6.555, 6.555, -5.408], [2.185, 8.74, -3.863], [-2.185, 4.37, -3.863], [-2.185, 8.74, -3.863], [-6.555, 4.37, -3.863], [2.185, 4.37, -3.863], [-4.37, 8.74, -2.318], [0.0, 0.0, -2.318], [0.0, 4.37, -2.318], [0.0, 8.74, -2.318], [-4.37, 4.37, -2.318], [-4.37, 10.925, -0.772], [0.0, 2.185, -0.772], [0.0, 6.555, -0.772], [-4.37, 2.185, -0.772], [-4.37, 6.555, -0.772], [-2.185, 6.555, 0.772], [-2.185, 10.925, 0.772], [-6.555, 6.555, 0.772], [2.185, 6.555, 0.772], [-2.185, 2.185, 0.772], [-2.185, 8.74, 2.318], [-6.555, 4.37, 2.318], [2.185, 4.37, 2.318], [2.185, 8.74, 2.318], [-2.185, 4.37, 2.318], [0.0, 4.37, 3.863], [0.0, 8.74, 3.863], [-4.37, 4.37, 3.863], [-4.37, 8.74, 3.863], [-4.37, 13.11, 3.863], [0.0, 6.555, 5.408], [-4.37, 2.185, 5.408], [-4.37, 6.555, 5.408], [-4.37, 10.925, 5.408], [0.0, 2.185, 5.408], [-6.543, 6.602, 6.877], [2.194, 6.681, 6.986], [-2.22, 2.15, 6.974], [-2.18, 6.431, 7.01], [-2.172, 10.806, 6.996], [-6.799, 4.385, 8.303], [-6.486, 8.779, 8.405], [-2.411, 4.27, 8.566], [1.864, 8.818, 8.611], [-2.167, 8.613, 8.595], [-0.028, 3.637, 9.503], [-0.251, 0.748, 9.86], [-4.388, 8.734, 10.146], [-6.267, 5.352, 10.624], [-1.674, 8.484, 11.266], [-5.138, 11.102, 11.423], [0.645, 2.346, 11.574], [-3.543, 5.248, 11.649], [-1.933, 11.253, 11.625], [-0.041, 5.183, 11.659], [0.939, 9.482, 11.823], [-5.628, 7.445, 12.192], [-3.734, 9.044, 12.715], [-1.831, 6.816, 12.965], [-1.56, 2.616, 12.978], [0.12, 0.464, 12.995], [-4.036, 2.996, 13.058], [2.196, 5.207, 13.076], [-5.997, 4.842, 13.198], [0.604, 7.088, 13.489], [2.362, 8.892, 14.143], [-0.234, 4.397, 14.191], [-4.314, 6.615, 14.174], [-2.231, 11.074, 14.218], [-0.395, 9.181, 14.253], [-4.805, 11.198, 14.245], [-7.022, 7.002, 14.272], [-2.653, 4.779, 14.465], [-5.214, 8.843, 15.338], [-7.509, 4.516, 15.385], [-2.685, 8.515, 15.299], [-3.041, 2.283, 15.449], [-4.902, 4.15, 15.448], [-0.896, 6.717, 15.537], [1.722, 6.355, 15.537], [-0.53, 2.034, 15.531], [1.189, 3.896, 16.59], [-1.025, 10.419, 16.598], [-3.588, 10.729, 16.57], [-1.398, 4.209, 16.672], [-5.765, 6.388, 16.513], [0.786, 8.608, 16.547], [-3.23, 6.075, 16.649], [3.342, 8.246, 16.617], [0.319, 6.09, 17.821], [-6.238, 3.898, 17.773], [0.713, 1.393, 17.768], [-1.49, 7.962, 17.794], [2.889, 5.738, 17.795], [-3.686, 3.552, 17.795], [-4.057, 8.294, 17.769], [-1.866, 1.724, 17.827], [-1.99, 5.45, 18.976], [-4.163, 11.992, 18.939], [2.005, 7.956, 18.955], [-4.56, 5.772, 18.954], [-0.163, 3.614, 18.938], [-2.355, 10.165, 18.943], [-6.358, 7.63, 18.946], [0.189, 9.81, 18.948], [-2.837, 7.686, 20.137], [-0.637, 1.119, 20.143], [-2.449, 2.977, 20.137], [-4.631, 9.537, 20.132], [-0.288, 7.328, 20.126], [-6.833, 5.14, 20.132], [1.54, 5.487, 20.138], [-5.021, 3.303, 20.127], [-5.136, 7.012, 21.287], [1.421, 9.207, 21.279], [-1.161, 9.539, 21.326], [1.028, 2.973, 21.316], [-3.328, 5.182, 21.3], [3.241, 7.381, 21.294], [-0.762, 4.847, 21.296], [-2.948, 11.408, 21.286], [-5.952, 9.25, 22.468], [-3.779, 2.684, 22.474], [-5.623, 4.541, 22.474], [0.939, 6.736, 22.436], [-3.423, 8.905, 22.564], [-1.231, 2.329, 22.524], [-1.653, 7.079, 22.488], [-8.194, 4.85, 22.502]]}, "structure_relaxed_in_r2scan": {"lattice_angstrom": [[4.37, 8.74, 0.0], [-8.74, 4.37, 0.0], [-0.982, 3.91, 37.126]], "species": ["W", "W", "Rh", "Rh", "Rh", "Rh", "Rh", "Rh", "W", "W", "Rh", "Rh", "Rh", "Rh", "Rh", "Rh", "Al", "Al", "Al", "Al", "Al", "Rh", "Rh", "Rh", "Rh", "Sb", "Sb", "Sb", "Sb", "Rh", "Al", "Al", "Al", "Al", "Al", "Sb", "Sb", "Sb", "Sb", "Sb", "Al", "Al", "Al", "Al", "Al", "Sb", "Sb", "Sb", "Sb", "Sb", "Al", "Al", "Al", "Al", "Al", "Sb", "Sb", "Sb", "Sb", "Sb", "Al", "Al", "Al", "Al", "Al", "Sb", "Sb", "Sb", "Sb", "Sb", "Al", "Al", "Al", "Al", "Al", "Sb", "Sb", "Sb", "Sb", "Sb", "Al", "Al", "Al", "Al", "Al", "Sb", "Sb", "Sb", "Sb", "Sb", "Al", "Al", "Al", "Al", "Al", "Sb", "Rh", "Sb", "Sb", "Sb", "Sb", "Al", "Rh", "Rh", "Al", "Al", "Rh", "Rh", "W", "Al", "Rh", "Rh", "Rh", "Rh", "Rh", "W", "Rh", "Al", "Rh", "Rh", "W", "Rh", "Rh", "Rh", "Rh", "W", "Rh", "Rh", "Rh", "Rh", "W", "W", "Rh", "Rh", "Rh", "Rh", "Rh", "Rh", "W", "W", "Rh", "Rh", "Rh", "Rh", "Rh", "Rh", "W", "W", "Rh", "Rh", "Rh", "Rh", "Rh", "Rh", "W", "W", "Rh", "Rh", "Rh", "Rh", "Rh", "Rh", "W", "W", "Rh", "Rh", "Rh", "Rh", "Rh", "Rh", "W", "W", "Rh", "Rh"], "cartesian_positions_angstrom": [[-5.541, 2.812, -13.532], [1.037, 4.942, -13.549], [-1.116, 0.658, -13.546], [-3.322, 7.223, -13.534], [-2.992, 2.507, -13.476], [-7.21, 4.725, -13.473], [-0.685, 6.871, -13.463], [-5.203, 9.067, -13.45], [0.986, 8.824, -12.439], [-5.589, 6.631, -12.436], [-3.405, 10.953, -12.353], [0.62, 2.603, -12.384], [-1.267, 4.456, -12.24], [-4.019, 4.702, -12.207], [-1.505, 9.056, -12.173], [2.619, 6.884, -12.225], [-8.693, 4.344, -11.43], [-2.392, 6.59, -11.37], [-4.058, 8.76, -11.279], [0.394, 6.204, -11.207], [-4.234, 2.436, -11.13], [-1.778, 1.85, -11.16], [2.148, 4.505, -10.65], [-6.297, 3.898, -10.374], [-4.614, 6.571, -10.04], [-7.293, 6.424, -10.031], [-2.009, 10.034, -9.786], [-2.088, 4.022, -9.714], [2.056, 8.384, -9.795], [-4.527, 11.054, -9.701], [0.462, 4.481, -8.719], [-5.004, 8.732, -8.709], [-4.603, 4.352, -8.678], [-7.988, 4.226, -8.428], [-0.097, 8.816, -8.168], [-4.337, 2.347, -6.853], [-4.394, 6.59, -7.063], [-4.395, 10.789, -6.937], [0.032, 2.157, -7.001], [-0.024, 6.485, -6.934], [2.185, 6.555, -5.408], [-2.185, 2.185, -5.408], [-2.185, 6.555, -5.408], [-2.185, 10.925, -5.408], [-6.555, 6.555, -5.408], [2.185, 8.74, -3.863], [-2.185, 4.37, -3.863], [-2.185, 8.74, -3.863], [-6.555, 4.37, -3.863], [2.185, 4.37, -3.863], [-4.37, 8.74, -2.318], [0.0, 0.0, -2.318], [0.0, 4.37, -2.318], [0.0, 8.74, -2.318], [-4.37, 4.37, -2.318], [-4.37, 10.925, -0.772], [0.0, 2.185, -0.772], [0.0, 6.555, -0.772], [-4.37, 2.185, -0.772], [-4.37, 6.555, -0.772], [-2.185, 6.555, 0.772], [-2.185, 10.925, 0.772], [-6.555, 6.555, 0.772], [2.185, 6.555, 0.772], [-2.185, 2.185, 0.772], [-2.185, 8.74, 2.318], [-6.555, 4.37, 2.318], [2.185, 4.37, 2.318], [2.185, 8.74, 2.318], [-2.185, 4.37, 2.318], [0.0, 4.37, 3.863], [0.0, 8.74, 3.863], [-4.37, 4.37, 3.863], [-4.37, 8.74, 3.863], [-4.37, 13.11, 3.863], [0.0, 6.555, 5.408], [-4.37, 2.185, 5.408], [-4.37, 6.555, 5.408], [-4.37, 10.925, 5.408], [0.0, 2.185, 5.408], [-6.545, 6.612, 6.875], [2.203, 6.681, 6.973], [-2.208, 2.142, 6.959], [-2.175, 6.425, 7.011], [-2.172, 10.797, 6.995], [-6.811, 4.388, 8.304], [-6.474, 8.782, 8.418], [-2.394, 4.258, 8.555], [1.892, 8.803, 8.587], [-2.137, 8.612, 8.626], [-0.022, 3.635, 9.506], [-0.247, 0.775, 9.866], [-4.373, 8.699, 10.156], [-6.259, 5.394, 10.601], [-1.685, 8.531, 11.331], [-5.041, 11.058, 11.481], [0.639, 2.34, 11.591], [-3.57, 5.275, 11.626], [-1.828, 11.35, 11.552], [-0.049, 5.157, 11.679], [0.99, 9.505, 11.879], [-5.665, 7.429, 12.219], [-3.779, 8.954, 12.721], [-1.842, 6.779, 12.957], [-1.555, 2.631, 13.021], [0.084, 0.45, 12.998], [-4.017, 3.024, 13.06], [2.177, 5.192, 13.078], [-6.033, 4.862, 13.206], [0.597, 7.101, 13.502], [2.321, 8.922, 14.2], [-0.224, 4.421, 14.237], [-4.333, 6.614, 14.231], [-2.303, 11.071, 14.149], [-0.429, 9.21, 14.246], [-4.841, 11.185, 14.27], [-7.036, 7.012, 14.304], [-2.665, 4.778, 14.48], [-5.231, 8.851, 15.359], [-7.531, 4.488, 15.372], [-2.7, 8.532, 15.29], [-3.056, 2.315, 15.469], [-4.952, 4.153, 15.423], [-0.925, 6.722, 15.544], [1.702, 6.354, 15.549], [-0.535, 2.028, 15.548], [1.185, 3.893, 16.614], [-1.041, 10.42, 16.585], [-3.605, 10.748, 16.576], [-1.404, 4.215, 16.678], [-5.775, 6.383, 16.545], [0.752, 8.605, 16.539], [-3.248, 6.078, 16.676], [3.323, 8.266, 16.621], [0.294, 6.09, 17.825], [-6.234, 3.907, 17.768], [0.698, 1.383, 17.771], [-1.511, 7.96, 17.799], [2.879, 5.742, 17.79], [-3.696, 3.565, 17.796], [-4.08, 8.295, 17.771], [-1.884, 1.732, 17.821], [-2.0, 5.448, 18.975], [-4.161, 12.004, 18.934], [1.998, 7.956, 18.948], [-4.566, 5.776, 18.967], [-0.171, 3.606, 18.94], [-2.366, 10.16, 18.925], [-6.357, 7.637, 18.949], [0.185, 9.82, 18.936], [-2.845, 7.678, 20.127], [-0.647, 1.108, 20.133], [-2.454, 2.972, 20.124], [-4.635, 9.535, 20.119], [-0.291, 7.338, 20.114], [-6.836, 5.14, 20.126], [1.532, 5.482, 20.111], [-5.031, 3.298, 20.12], [-5.124, 7.01, 21.283], [1.432, 9.211, 21.272], [-1.153, 9.547, 21.296], [1.043, 2.976, 21.301], [-3.326, 5.172, 21.284], [3.24, 7.374, 21.265], [-0.759, 4.852, 21.281], [-2.954, 11.406, 21.267], [-5.951, 9.232, 22.447], [-3.772, 2.688, 22.467], [-5.622, 4.524, 22.472], [0.949, 6.717, 22.403], [-3.411, 8.913, 22.52], [-1.221, 2.331, 22.513], [-1.656, 7.081, 22.482], [-8.202, 4.842, 22.494]]}}], "notes_on_the_results": {"notes": ["in its cell the two crystals have mixed, so the interface isn't abrupt: the barrier there is that of the mixed layer found, and not of the contact's own crystal and face, and the interface energy includes the heat of that reaction, as far as this thin cell and short search let it go", "the search could add or remove atoms at the chemical potentials given, as if from a reservoir, and the interface energy includes what that gained; had the two crystals been their only source, with pure elements left over, the same cells would give 0.45 J/m², or less if those elements reacted in turn"]}, "run_times": ["structure search with the learned potential PET-MAD (174 atoms): 1,084 s on 16 vCPUs (AMD EPYC).", "r²SCAN relaxation in our DFT code (174 atoms): 231 s on 16 vCPUs (AMD EPYC).", "r²SCAN single point in our DFT code (174 atoms): 501 s on 60 vCPUs (AMD EPYC)."]}